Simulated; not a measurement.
{"formula": "Ca3SiO5", "space_group": "R3m", "property": "vacancy", "of": {"defect": "O vacancy", "charge": 0}, "method": {"name": "r²SCAN supercell, relaxed in a fixed cell", "program": "dft", "known_error": "In 25 pure metals the vacancy's energy was 0.3 eV from the measured one on average and up to 1.1 eV off, and O's in twelve oxides 0.8 eV and up to 1.9; no alloy or metallic compound was checked, and of magnetic compounds only two oxides, whose O vacancies were 0.3 and 0.9 eV too high."}, "notes": ["Only the neutral defect was calculated, though in a crystal with a gap a charged one may cost less.", "An element's sites are numbered in the order in which the structure lists them.", "The remaining notes are on the crystal's structure and ground state.", "The gap in r²SCAN is typically 20 to 30% too narrow, by our tests."], "values": {"formation_energy_with_its_atom_put_in_its_element_eV": null, "element_as": null, "change_of_net_moment_muB": null}, "structure": {"cell": {"a": 7.028, "c": 25.459}, "sites": [["Ca", "9b", 0.158, 0.842, 0], ["Ca", "9b", 0.1745, 0.8255, 0.5463], ["Ca", "9b", 0.1749, 0.8251, 0.7792], ["Si", "3a", 0, 0, 0.2274], ["Si", "3a", 0, 0, 0.4492], ["Si", "3a", 0, 0, 0.6609], ["O", "3a", 0, 0, 0.0656], ["O", "3a", 0, 0, 0.2909], ["O", "3a", 0, 0, 0.3862], ["O", "3a", 0, 0, 0.5955], ["O", "3a", 0, 0, 0.8141], ["O", "3a", 0, 0, 0.9413], ["O", "9b", 0.1256, 0.8744, 0.6833], ["O", "9b", 0.2061, 0.7939, 0.8747], ["O", "9b", 0.2084, 0.7916, 0.1393]], "relaxed_in": "r²SCAN", "starting_structure": "a calculated one from the Materials Project"}, "ground_state": {"method": "r²SCAN", "program": "dft", "energy_above_hull_meV_per_atom": 60, "magnetic_order": "none"}, "notes_on_the_results": {"notes": ["Its energy isn't settled. Of the 68 atoms over 5.1 Å away, it moves 11 by more than the 0.5 Å that is allowed. The largest such move is O's 1.26 Å, so the supercell may be too small for it, or the crystal unstable. The crystal itself has a lower form, into which the defect lets it relax. With the atom put back, the supercell of 108 atoms relaxes to 25 meV per atom under the crystal, or 2.74 eV in all. There O has moved furthest, by 1.84 Å, and to within 0.1 Å the space group is P1. In a supercell of 108 atoms that repeats every 11.7 Å, the calculation gave 6.12 eV for the vacancy on O7, against O₂ molecules. The vacancy is set against the supercell relaxed without it, which lies 2.74 eV under the undistorted crystal. A lone vacancy's energy in this crystal may be very different, so nothing here counts as a value. A learned potential (PET-OMat) gave DFT its first guess.", "The remaining notes are on the crystal's structure and ground state.", "Another structure of this formula, one from the Materials Project in space group P-1, lies 44 meV per atom below the crystal."]}, "run_times": {"this_property": ["The learned potential PET-OMat, relaxations of a supercell with a vacancy (107 atoms, 9 defect positions): 4.6 min on 16 vCPUs (Intel Xeon).", "r²SCAN relaxation in a fixed cell, 7 runs (4 k-points): from 24 s (107 atoms, 6 steps) to 2.4 min (107 atoms, 17 steps) on 16 vCPUs (AMD EPYC), summing to 8.2 min.", "r²SCAN single point, 15 runs: from 19 s (107 atoms, 4 k-points) to 2.1 min (108 atoms, 3×3×3 k-mesh) on 16 vCPUs (AMD EPYC), summing to 14 min.", "r²SCAN single point, 3 runs: from 10 s (27 atoms, 16 k-points) to 39 s (107 atoms, 4 k-points) on 4 vCPUs (AMD EPYC), summing to 82 s.", "Together these used 7.1 vCPU-hours.", "Its runs, timed or not, include those on the perfect crystal, but not any shared ones behind its element's energy."]}}